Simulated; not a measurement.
{"formula": "Na2SiO3", "space_group": "Cmc2_1", "property": "relaxed structure and ground state", "method": {"name": "HSEsol", "program": "dft", "in_general": "The crystal is relaxed with density functional theory in a plane-wave PAW code, using HSEsol, a hybrid of PBEsol with a quarter of exact exchange at short range, with spin. DFT starts from a learned potential's guess (PET-MAD or PET-OMat) where that lies near the starting structure, and from the starting structure too where the guess goes far. A few collinear magnetic orders are tried wherever a moment survives, and the relaxation keeps the starting symmetry unless such an order lowers it. All this is at 0 K, for perfectly ordered crystals, without zero-point energy, spin–orbit coupling, a Hubbard U or long-range dispersion forces. Here r²SCAN relaxes each crystal first and searches its magnetic orders. HSEsol then relaxes it again on a coarser k-mesh, and its energy is corrected to the usual mesh by the change that r²SCAN shows between the two. In HSE06, where we tested it, that leaves an error of about 2 meV per atom in an insulator, and up to 20 in a metal. Where both functionals give a crystal no moments and a gap of over 0.15 eV, and r²SCAN shows that the coarser mesh displaces its structure, that is corrected in the same way.", "caveats": ["HSEsol keeps HSE06's screening length, which HSE06's authors chose partly by its agreement with 13 solids' measured band gaps, and this crystal may have been among them."]}, "values": {"volume_Å3_per_atom": 12.57, "density_g_per_cm3": 2.69, "formation_energy_eV_per_atom": -2.486, "band_gap_eV": 5.72, "least_direct_gap_eV": 6.03, "magnetic_order": "none"}, "structure": {"cell": {"a": 10.465, "b": 6.041, "c": 4.772}, "sites": [["Na", "8b", 0.1657, 0.161, 0], ["Si", "4a", 0, 0.3419, 0.4621], ["O", "4a", 0, 0.414, 0.1234], ["O", "8b", 0.1298, 0.2116, 0.5187]], "relaxed_in": "HSEsol", "starting_structure": "a measured one from the Crystallography Open Database", "before_relaxation": {"space_group": "Cmc2_1", "cell": {"a": 10.43, "b": 6.02, "c": 4.81}, "sites": [["Na", "8b", 0.166, 0.161, 0], ["Si", "4a", 0, 0.334, 0.437], ["O", "4a", 0, 0.423, 0.105], ["O", "8b", 0.13, 0.214, 0.5]]}}, "measured": ["Measured at an unlisted temperature: a = 10.430 Å, b = 6.020 Å and c = 4.810 Å (Grund and Pizy, Acta Crystallographica 5, 837, 1952; COD 2310858). The relaxed volume is 0.1% smaller. In the measured cell, the relaxed fractional coordinates put every atom within 0.08 Å of its measured place."], "notes_on_the_results": {"notes": ["Relaxed Na₂SiO₃: space group Cmc2_1, 12 atoms in the primitive cell, 12.57 Å³ per atom, 2.69 g/cm³", "Neighbours: Na has 5 O at 2.28 to 2.52 Å [distorted NaO₅ trigonal bipyramid]. Si has 4 O (2 at 1.59, 1 at 1.66 and 1 at 1.67 Å) [SiO₄ tetrahedron, angles 102 to 117°]. O1 has 2 Si at 1.66 and 1.67 Å (133° apart) and 2 Na at 2.39 Å. O2 has 1 Si at 1.59 Å and 4 Na (2 at 2.28, 1 at 2.35 and 1 at 2.52 Å). The shortest Na–Si distance is 3.01 Å, Si–Si 3.06 Å and Na–Na 3.08 Å.", "Formation energy: −2.486 eV per atom, from bcc Na (space group Im-3m), Si (space group Fd-3m) and O₂ molecules.", "Magnetism: no moments.", "r²SCAN had relaxed the crystal to 12.74 Å³ per atom.", "Band gap (HSEsol): 5.72 eV, indirect, from the zone-boundary point k = (0, 0, 0.5) to Γ. The least direct gap is 6.03 eV, at Γ. On this structure r²SCAN's gap is 4.71 eV, and its least direct gap is 5.00 eV. Here k is in the reciprocal axes of the conventional cell."]}, "run_times": {"this_calculation": ["r²SCAN single point, 4 runs (12 atoms): from 6 s (32 k-points) to 19 s (252 k-points) on 4 vCPUs, summing to 44 s.", "r²SCAN relaxation (12 atoms, 72 k-points, 5 steps): 14 s on 4 vCPUs (Intel Xeon 6975P-C).", "HSEsol relaxation (12 atoms, 32 k-points, 5 steps): 60 s on 16 vCPUs (AMD EPYC).", "r²SCAN single point with band energies, 2 runs (12 atoms, 72 k-points): 7 s (bands at 8 k-points) and 15 s (bands at 85 k-points) on 4 vCPUs (Intel Xeon).", "HSEsol single point with band energies (12 atoms, 36 k-points, bands at 1 k-point): 11 s on 16 vCPUs (AMD EPYC).", "Together these used 24 vCPU-minutes."]}}